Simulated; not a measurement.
{"formula": "Fe3B7O13Cl", "space_group": "R3c", "property": "Bader charges", "method": {"name": "r²SCAN+U (U = 2.5 eV on Fe), with Bader's analysis of the density", "program": "our DFT code", "known_error": "In our tests on over 100 crystals, our DFT code's and VASP's mean charges of an element differed by 0.01 e in the median, and by about 0.3 e at most, in perchlorates, where our DFT code's match a calculation with all the electrons."}, "notes": ["A Bader charge is not an oxidation state: in a salt it's usually smaller, and in an alloy it also counts how the atoms share the space.", "Our own script averages the atoms' charges, and gives any maximum of the density on a bond between two like atoms of a non-metal or metalloid to those atoms.", "The remaining notes are on the crystal's structure and ground state.", "In our tests on oxides, the gap in r²SCAN with a U missed measured ones by 0.5 eV on average, and was about as often too wide as too narrow.", "r²SCAN+U can choose the wrong magnetic order, or give one to a crystal that really has none.", "With a U, an order of the d orbitals can distort a crystal far more than it really does."], "caution": "The crystal's structure or ground state is in some doubt; see the notes after the results.", "structure": {"cell": {"a": 8.64, "c": 21.052}, "sites": [["Fe", "18b", 0.0382, 0.5184, 0], ["B", "6a", 0, 0, 0.1095], ["B", "18b", 0.0051, 0.501, 0.2558], ["B", "18b", 0.0997, 0.2023, 0.4773], ["O", "6a", 0, 0, 0.493], ["O", "18b", 0.0009, 0.1592, 0.6121], ["O", "18b", 0.0231, 0.2246, 0.9185], ["O", "18b", 0.0304, 0.4443, 0.6943], ["O", "18b", 0.0752, 0.3786, 0.1354], ["Cl", "6a", 0, 0, 0.2738]], "relaxed_in": "r²SCAN+U (U = 2.5 eV on Fe)", "starting_structure": "a calculated one from the Materials Cloud three-dimensional crystals database, as copied in the data set Massive Atomic Diversity"}, "values": {"mean_charges_e": {"Fe": 1.5, "B": 2.44, "O": -1.6, "Cl": -0.73}, "mean_basin_volumes_Å3": {"Fe": 11.2, "B": 1.2, "O": 12.1, "Cl": 27.6}}, "ground_state": {"method": "r²SCAN+U", "program": "our DFT code", "energy_above_hull_meV_per_atom": 0, "magnetic_order": "antiferromagnetic"}, "notes_on_the_results": {"notes": ["The remaining notes are on the crystal's structure and ground state.", "The crystal's relaxation moved far from the starting structure.", "The crystal's relaxation began in space group F-43c with 48 atoms in the primitive cell, and didn't keep that symmetry."]}, "run_times": {"this_property": ["Our DFT code, r²SCAN+U single point with Bader charges (48 atoms, 108 k-points, spin-polarised): 1.8 min on 16 vCPUs (AMD EPYC)."]}}